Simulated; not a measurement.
{"formula": "AlSiO3(OH)", "space_group": "P2_1/c", "property": "electric field gradients and quadrupole couplings", "method": {"name": "r²SCAN", "program": "dft", "known_error": "In our tests on 74 crystals, 83 quadrupole couplings of various elements lay typically 10% from the measured ones, and within 25% four times in five, though small ones can be far off."}, "notes": ["The gradients are for atoms at rest. Vzz is the tensor's principal value of largest size. A coupling is the size of eQVzz/h, for the isotope's tabulated quadrupole moment Q (Stone, IAEA, INDC(NDS)-0833, 2021). A site's number counts its element's sites in the structure's order.", "Our tests had no ²H. Where water or a CH₃, NH₃ or NH₄ group turns, a measured coupling is an average, and can be far smaller.", "The remaining notes are on the crystal's structure and ground state.", "The measured crystal that matches it was made under high pressure, and may be only metastable at normal pressure.", "The gap in r²SCAN is typically 20 to 30% too narrow, by our tests."], "caution": "Some of these results are doubtful; see the notes after them.", "structure": {"cell": {"a": 7.002, "b": 4.373, "c": 9.185, "beta": 129.99}, "sites": [["Al", "4e", 0.1397, 0.029, 0.4353], ["H", "4e", 0.1373, 0.5359, 0.6878], ["Si", "4e", 0.4076, 0.0265, 0.8199], ["O", "4e", 0.1307, 0.7037, 0.7592], ["O", "4e", 0.1376, 0.1945, 0.6243], ["O", "4e", 0.3734, 0.1886, 0.9796], ["O", "4e", 0.3938, 0.7007, 0.1535]], "relaxed_in": "r²SCAN", "starting_structure": "a measured one from the Crystallography Open Database"}, "values": {"sites": {"Al": {"Vzz_1e21_V_per_m2": 0.95, "asymmetry": 0.28, "Vzz_axis": "at 73° to its shortest bond (to O)", "isotope": "27Al", "quadrupole_coupling_size_MHz": 3.38, "highest_NQR_line_MHz": 0.999}, "H": {"Vzz_1e21_V_per_m2": 2.5, "asymmetry": 0.07, "isotope": "2H", "quadrupole_coupling_size_MHz": 0.173, "highest_NQR_line_MHz": 0.132}, "Si": {"Vzz_1e21_V_per_m2": 3.49, "asymmetry": 0.91}, "O1": {"Vzz_1e21_V_per_m2": 6.86, "asymmetry": 0.49, "isotope": "17O", "quadrupole_coupling_size_MHz": 4.25, "highest_NQR_line_MHz": 1.22}, "O2": {"Vzz_1e21_V_per_m2": 4.27, "asymmetry": 0.52, "isotope": "17O", "quadrupole_coupling_size_MHz": 2.65, "highest_NQR_line_MHz": 0.758}, "O3": {"Vzz_1e21_V_per_m2": -8.31, "asymmetry": 0.3, "isotope": "17O", "quadrupole_coupling_size_MHz": 5.14, "highest_NQR_line_MHz": 1.52}, "O4": {"Vzz_1e21_V_per_m2": -8.52, "asymmetry": 0.78, "isotope": "17O", "quadrupole_coupling_size_MHz": 5.28, "highest_NQR_line_MHz": 1.45}}}, "ground_state": {"method": "r²SCAN", "program": "dft", "energy_above_hull_meV_per_atom": 63, "magnetic_order": "none"}, "notes_on_the_results": {"notes": ["By Löwdin's projections, Al's p orbital along the axis of Vzz holds 0.40 electrons, and the two across it 0.41 each on average. These counts move charge from anions to cations, so they compare only between sites with like neighbours, and to about 0.03 electron. In our tests an imbalance of under 0.2 electron followed the gradient poorly.", "Where the asymmetry is near 1, Vzz's sign and axis say little."]}, "run_times": {"this_property": ["r²SCAN single point with electric field gradients (28 atoms, 192 k-points): 7 s on 16 vCPUs (AMD EPYC).", "r²SCAN single point (28 atoms, 192 k-points): 11 s on 16 vCPUs (AMD EPYC).", "Together these used 4.8 vCPU-minutes."]}}